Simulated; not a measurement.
{"formula": "CuAl3P2Se2", "space_group": "P-4m2", "property": "self-trapping of a carrier as a small polaron", "of": {"carrier": "hole"}, "method": {"name": "r²SCAN supercell at one k-point, searched from several distortions in PBEsol, with the carrier's self-interaction avoided by taking its energy from an orbital of the distorted, neutral cell and its forces from a run with a twentieth of it", "program": "VASP 6.6.1, with our DFT code for the permittivities", "known_error": "In 34 cases in oxides and halides, of which only three were free holes, it agreed with measurement on whether a carrier traps itself."}, "notes": ["A starting distortion around a single atom was calculated for Cu, Se and P, and for no other element.", "Only a few of the crystal's bonds and sites were distorted, so a trap elsewhere isn't ruled out.", "The remaining notes are on the crystal's structure and ground state.", "r²SCAN puts Cu's and Ag's filled d levels too high, so such a compound's gap is typically 0.6 to 1.1 eV too narrow, and can close."], "structure": {"cell": {"a": 3.891, "c": 11.126}, "sites": [["Cu", "1a", 0, 0, 0], ["Al", "1d", 0, 0, 0.5], ["Al", "2f", 0.5, 0.5, 0.2558], ["P", "2g", 0, 0.5, 0.3773], ["Se", "2g", 0, 0.5, 0.8731]], "relaxed_in": "r²SCAN", "starting_structure": "a calculated one, made by putting other elements into a structure from the Materials Project or the Crystallography Open Database and relaxing it with the learned potential PET-OMat"}, "values": {"trapping_energy_eV": 0.0}, "ground_state": {"method": "r²SCAN", "program": "our DFT code", "energy_above_hull_meV_per_atom": 6, "magnetic_order": "none"}, "notes_on_the_results": {"notes": ["The supercell has 64 atoms, and its images lie 11.0 Å apart. In that cell, at one mean-value k-point, away from Γ, VASP relaxed six starting distortions with PBEsol, in which none bound the hole, and then the likeliest of them with r²SCAN. In r²SCAN, at that k-point, the undistorted cell's highest filled orbital is 66% on Cu and 29% on Se, counting only what lies within spheres about the atoms.", "No self-trapped hole was found. From the likeliest starting structure it spread too far to count as localised in both functionals, even when the forces that it exerts on the atoms were artificially increased. So the trapping energy is given as 0. A large polaron, wider than the cell, isn't ruled out."]}, "run_times": {"this_property": ["Our DFT code, r²SCAN single point (8 atoms, 50 k-points): 7 s on 4 vCPUs (AMD EPYC).", "Our DFT code, r²SCAN DFPT Γ-point phonons, permittivity and Born charges with their ground state (8 atoms, 128 k-points, further k-points of its own for the field's response): 35 s on 16 vCPUs (AMD EPYC).", "pydefect, finite-size charge corrections: 3 s on 4 vCPUs (Intel Xeon)."]}}